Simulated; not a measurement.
{"formula": "Cu3SbS4", "space_group": "Pmn2_1", "property": "point defect", "of": {"defect": "N on S's site", "site": ["S", "2a", 0, 0.8324, 0.1145]}, "method": {"name": "r²SCAN supercell at one k-point, searched from several starting structures in PBEsol, corrected for its size, and set against HSE06's band edges", "program": "VASP 6.6.1, with our DFT code for the band edges and the permittivity, and pydefect 0.10.1 for the correction", "known_error": "Twenty-four acceptors' levels were 0.26 eV from measured ones on average, and mostly too deep; formation energies were 0.5 eV off for Schottky and Frenkel pairs, nearly all in halides, and a like calculation of neutral oxygen vacancies was 0.8 eV off; those tests had no host whose gap r²SCAN closes."}, "notes": ["N₂ is taken as no richer than at 1000 K and 1 bar, and all else is at 0 K.", "The values leave out spin–orbit coupling.", "The remaining notes are on the crystal's structure and ground state.", "A real form can lie above another if it is made at high pressure or temperature. DFT can also misrank two forms, as r²SCAN puts rutile above anatase, and hcp Co above bcc.", "r²SCAN puts Cu's and Ag's filled d levels too high, so such a compound's gap is typically 0.6 to 1.1 eV too narrow, and can close."], "caution": "Some of these results are doubtful; see the notes after them.", "structure": {"cell": {"a": 7.551, "b": 6.544, "c": 6.266}, "sites": [["Cu", "2a", 0, 0.1664, 0], ["Cu", "4b", 0.2514, 0.3316, 0.499], ["Sb", "2a", 0, 0.8333, 0.5026], ["S", "2a", 0, 0.1802, 0.6356], ["S", "2a", 0, 0.8324, 0.1145], ["S", "4b", 0.2388, 0.3428, 0.1352]], "relaxed_in": "r²SCAN", "starting_structure": "a calculated one from the Materials Project"}, "values": {"host_band_gap_eV": 0.47, "stable_charges": [0, -1], "further_charges_may_be_stable": true, "transition_levels": [{"charges": "0/-1", "above_valence_band_eV": null, "below_conduction_band_eV": null}], "formation_energy_with_fermi_level_at_valence_band_top_eV": {"0": null, "-1": 3.66}, "formation_energy_with_fermi_level_in_mid_gap_eV": 3.42, "growth_for_these_energies": {"favours_the_defect": "most", "chemical_potentials_from_elements_at_0_K_eV": {"N": -1.03, "S": 0.0}, "in_equilibrium_with": ["the phases into which the crystal would decompose, in its place", "N₂ gas at 1000 K and 1 bar", "elemental S"]}}, "ground_state": {"method": "r²SCAN", "program": "our DFT code", "energy_above_hull_meV_per_atom": 21, "magnetic_order": "none"}, "notes_on_the_results": {"notes": ["Charges from +1 to −1 were calculated, in a supercell of 64 atoms whose images lie 11.8 Å apart. There, at one mean-value k-point, away from Γ, VASP relaxed nine defect structures with PBEsol, and then, with r²SCAN, the best at each charge that the defect held. A relaxation stops, often at its first step in the second functional, once it is predicted to gain under 4 meV more in the first or 8 meV in the second, and that gain is counted. One that runs out of steps may have up to 50 meV left. The size correction (after Kumagai and Oba) uses a static permittivity of 19 to 26 by axis, from our DFT code's perturbation theory with r²SCAN. That functional gives this crystal next to no gap, so the permittivity is a rough one, from a coarse k-mesh that avoids the points of high symmetry. Of three sites it is on the one that is lowest at a charge of −1, by 0.02 and 0.08 eV in PBEsol. Its other charges were started only there, and on another site its levels may differ.", "Aligned by the mean electrostatic potential, HSE06's valence-band top lies 0.61 eV below r²SCAN's, and its conduction-band bottom 0.13 eV below r²SCAN's, whose gap is 0.00 eV with the supercell's settings. Since its bands meet or nearly do, r²SCAN's edges needn't be the same states as HSE06's, so whatever rests on them is rough. Unless it is said below, a deep level stays put while those edges move, so its depth changes by that edge's shift.", "The level (0/−1) isn't settled: at a charge of 0, not every starting structure settled in the search for a distortion that traps its hole. It isn't known whether the defect can turn positive.", "At a charge of −1, it has 3 Cu at 1.98 Å and 1 Sb at 2.00 Å, where S had 3 Cu at 2.29 Å and 1 Sb at 2.43 Å.", "These energies put the crystal 21 meV per atom above its competing phases of other formulas, which is within the functional's error, so it is taken as level with them, which narrows the chemical potentials' range or fixes them.", "These further numbers aren't settled. With a calculated band mass of 10 free-electron masses, a hydrogen-like model would bind the hole at a charge of 0 by roughly 0.3 eV, though it doesn't hold for so tight an orbit.", "These numbers aren't settled, and are only for information. With the Fermi level at the valence-band top, the formation energy came out at 3.55 eV or less at a charge of 0. A bound isn't a run's energy, but that of the next charge with a weakly bound carrier added.", "With so narrow a gap in r²SCAN the bands are far from parabolic, so the band mass is rough, and so is a shallow level's depth. Only the nearest neighbours are listed, so longer bonds may be left out.", "The remaining notes are on the crystal's structure and ground state.", "Another structure of this formula, a measured one (COD 9011133) in space group I-42m, lies 7 meV per atom below the crystal."]}, "run_times": {"this_property": ["Our DFT code, r²SCAN single point (16 atoms, 36 k-points): 13 s on 4 vCPUs (AMD EPYC).", "Our DFT code, HSE06 single point with band energies, 2 runs (16 atoms, 54 k-points, bands at 4 k-points): 3.1 to 3.6 min each on 16 vCPUs (AMD EPYC).", "Our DFT code, HSE06 single point (16 atoms, 54 k-points): 1.7 min on 16 vCPUs (AMD EPYC).", "Our DFT code, r²SCAN single point with band energies (16 atoms, 64 k-points, bands at 4 k-points): 17 s on 4 vCPUs (AMD EPYC).", "Our DFT code, r²SCAN DFPT permittivity and Born charges with their ground state (16 atoms, 36 k-points): 4.6 min on 16 vCPUs (AMD EPYC).", "Our DFT code, r²SCAN DFPT Γ-point phonons with their ground state (16 atoms, 36 k-points): 47 min on 16 vCPUs (AMD EPYC).", "pydefect, finite-size charge corrections, 9 runs: 2 to 3 s each on 4 vCPUs (AMD EPYC), summing to 23 s.", "Its runs, timed or not, include those on the perfect crystal, and any on an element, but not those behind its hull of competing phases."]}}